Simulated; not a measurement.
{"step": "CH2OH* → HCHO* + H*", "face": "Rh(111)", "about": "Part of a network of reactions for the thermal atomic layer deposition of Rh on itself. The slab was cut from the crystal at rev-vdW-DF2's lattice (a = 3.811 Å), and is 6.6 Å thick, with its lowest 50% of atoms held. In rev-vdW-DF2's tests of this slab with Cl, CO and an adatom, a finer k-mesh than the energies' moved an energy of adsorption by up to 0.01 eV (0.6%), a wider cell (where the site was the same) by 0.04 eV (2.1%), and more held layers by 0.06 eV (3.0%), where the percentages are of those energies' mean size. The clean slab has no moment in rev-vdW-DF2, but r²SCAN+rVV10 has a magnetic state that is 3 meV an atom lower, which isn't used.", "method": "Plane-wave PAW DFT in our DFT code. rev-vdW-DF2 made the structures and vibrations, from starts that learned potentials proposed, and r²SCAN+rVV10, optB88-vdW and RPBE are single points on those structures. optB88-vdW is close kin to rev-vdW-DF2, so their agreement shows little, and RPBE has no dispersion, so it binds large fragments too weakly. A star marks what is adsorbed. Each fragment is alone in its cell on a clean face, where a film that grows is crowded and rough. Energies are electronic, with no zero-point energy unless they say so. The slab is Rh64, with its lowest 32 atoms held, in a cell of 1.01 nm² by 22.5 Å, with a dipole correction. Its k-mesh is 2×2 shifted for structures and 3×3 shifted for energies, which are extrapolated from a Gaussian smearing of 0.2 eV. Each energy had a search for lower electronic states. rev-vdW-DF2's also tested for a magnet, and the other methods have spin only where it found one. Wavenumbers are with the slab held still, so by the reduced mass the stretch of a bond to one of its atoms is too low, by up to about half where that atom is much the lighter. Reactants and products are each at their lowest found, and apart, from runs that aren't among those timed here. Atoms count as bonded within 1.22 times the sum of their covalent radii plus 0.1 Å, and hollows of different stacking aren't told apart.", "search": "The learned potential PET-MAD began 18 scans and 40 guesses with the bonds half made, and refined the lowest, which it also tried at 24 other places. Another learned potential climbed from 32 copies of the lowest tops. DFT tried 2 of the lowest paths, and a lower one may exist. Moves between sites and conformers are taken to be faster than the step. One calculator jumped between all these structures, which is the likely cause of any warning on its trajectory's energy.", "known_errors": ["Against 15 barriers of small molecules on Ru, Rh, Ir and NiAl, derived from measurements (three are those of functionals that match molecular beams, one of them RPBE), the mean absolute error was 0.41 eV (46% of the mean size) in rev-vdW-DF2, 0.50 (55%) in r²SCAN+rVV10, 0.35 (39%) in optB88-vdW and 0.16 (18%) in RPBE. On average rev-vdW-DF2 put the 7 from the gas 0.56 eV (77%) too low, the 5 splittings on the surface 0.29 eV (31%) too low and the 3 recombinations 0.28 eV (22%) too high. In rev-vdW-DF2, 29 differences between them of over 0.2 eV (0.87 on average) were 58% off, and 86% had the right sign. So rev-vdW-DF2 missed our pass mark (0.2 eV and 25%, with differences under 50% off and 85% right in sign). RPBE met it. Trends between faces are barely tested. No measured case had a halogen, a precursor or a large ligand, or was on Mo or a silicide.", "A random 162 steps were searched again on PET-MAD alone, about three times as hard and from another seed. In rev-vdW-DF2 its top was over 0.1 eV lower (about 14% of a typical barrier) in 24, and that much higher in 11. Only 10 of the lower ones were converged saddles that lead to the products, and those were at most 0.5 eV lower.", "As a test of the program alone, VASP made r²SCAN+rVV10 single points on the same structures for 1099 steps of smaller fragments without spin. Its barriers differed from our DFT code's by a mean 0.004 eV (0.6% of their mean size), and by at most 0.03."], "outcome": "The top is a saddle that was converged on DFT's forces, with a negative curvature along its mode. DFT relaxations from its two sides gave the structures before and after it. Those could stop at 0.05 eV/Å, so either may be a shelf and no true minimum.", "top_above_the_reactants_eV": {"rev-vdW-DF2": 0.72, "r²SCAN+rVV10": 0.79, "optB88-vdW": 0.75, "RPBE": 0.79, "range": "0.07 eV, 9% of their mean size (0.07 eV without RPBE)"}, "reaction_energy_eV": {"rev-vdW-DF2": -0.22, "r²SCAN+rVV10": -0.29, "optB88-vdW": -0.18, "RPBE": -0.09, "range": "0.20 eV, 103% of their mean size (0.11 eV without RPBE)", "signs": "agree"}, "rates": {"about": "By transition-state theory, at kT/h over the highest in free energy of the top and the two sides, with no tunnelling, diffusion or count of equivalent paths. Where two fragments meet, a constant is per site, and is to be multiplied by both coverages. The adsorbate's atoms vibrate harmonically on a rigid slab, with imaginary modes and those under 50 cm⁻¹ raised to that, which understates the entropy of what is loosely bound.", "°C": [200, 300, 400], "forward": {"rev-vdW-DF2_zero_point_change_to_the_top_eV": -0.22, "rev-vdW-DF2_prefactor_over_the_top_at_300_°C_per_s": "5.8e+12", "log10_rate_constant_per_s": {"rev-vdW-DF2": [7.4, 8.4, 9.1], "r²SCAN+rVV10": [6.6, 7.8, 8.6], "optB88-vdW": [7.0, 8.1, 8.8], "RPBE": [6.7, 7.8, 8.6], "range": [0.8, 0.6, 0.5], "range_without_RPBE": [0.8, 0.6, 0.5]}}, "backward": {"rev-vdW-DF2_zero_point_change_to_the_top_eV": -0.07, "rev-vdW-DF2_prefactor_over_the_top_at_300_°C_per_s": "2.0e+13", "log10_rate_constant_per_s": {"rev-vdW-DF2": [4.0, 5.7, 6.9], "r²SCAN+rVV10": [2.5, 4.4, 5.8], "optB88-vdW": [4.0, 5.7, 6.9], "RPBE": [4.6, 6.2, 7.3], "range": [2.1, 1.8, 1.5], "range_without_RPBE": [1.5, 1.3, 1.1]}}}, "in_rev-vdW-DF2": {"apart": {"CH2OH*": "C to 1 Rh; O to 1 Rh", "HCHO*": "C to 1 Rh; O to 2 Rh", "H*": "H to 3 Rh"}, "along_the_path": {"before": {"eV_against_the_top_on_the_structures_mesh": -0.71, "parting_O4–H5_Å": 0.98, "bonded": "C to 1 Rh; O to 1 Rh"}, "top": {"eV_against_the_top_on_the_structures_mesh": 0.0, "parting_O4–H5_Å": 1.48, "bonded": "C to 1 Rh; O to 1 Rh; H to 1 Rh"}, "after": {"eV_against_the_top_on_the_structures_mesh": -0.96, "parting_O4–H5_Å": 2.98, "bonded": "C to 1 Rh; O to 2 Rh; H to 3 Rh"}}, "at_the_top": {"bonds_to_the_slab_Å": {"C1–Rh(s)": [2.11], "O4–Rh(s)": [2.1], "H5–Rh(s)": [1.71]}, "own_bonds_Å": {"C1–H2": 1.1, "C1–H3": 1.1, "C1–O4": 1.38}, "bader_charge_e": -0.24, "bader_charges_e": {"C1": 0.43, "H2": 0.04, "H3": 0.05, "O4": -0.92, "H5": 0.17}, "work_function_eV": {"clean": 5.43, "with_it": 5.32}, "d_band_centre_of_the_bonded_atoms_when_clean_eV": -1.77, "largest_move_of_a_slab_atom_Å": 0.12, "wavenumbers_cm-1": "840i 108 166 256 347 458 539 613 903 1077 1104 1132 1391 2882 2957", "structure_Å": "C1 0.00 0.00 2.08; H2 0.84 0.61 2.46; H3 -0.96 0.21 2.59; O4 0.32 -1.34 2.06; H5 -0.86 -1.96 1.41; Rh(s) -0.45 0.62 0.12; Rh(s) 0.88 -1.72 0.07; Rh(s) -1.86 -1.77 0.04"}}, "run_times": ["a search for a fragment's poses with the learned potential PET-MAD (69 atoms): 173 s on 16 vCPUs (AMD EPYC).", "a search for a step's saddles with the learned potential PET-MAD (69 atoms): 682 s on 16 vCPUs (AMD EPYC).", "rev-vdW-DF2 search for a saddle and its ends in our DFT code, with the learned potential PET-MAD choosing the steps (69 atoms): 418 s on 16 vCPUs (AMD EPYC).", "rev-vdW-DF2 relaxation of a slab in our DFT code (64 atoms): 27 s on 16 vCPUs (AMD EPYC).", "rev-vdW-DF2 single point on a slab in our DFT code, with a search for lower electronic states, 3 runs (64 to 69 atoms): 21 to 254 s each on 16 vCPUs (AMD EPYC).", "r²SCAN+rVV10 single point on a slab in our DFT code, with a search for lower electronic states, 2 runs (64 to 69 atoms): 103 to 143 s each on 16 vCPUs (AMD EPYC).", "optB88-vdW single point on a slab in our DFT code, with a search for lower electronic states, 2 runs (64 to 69 atoms): 40 to 43 s each on 16 vCPUs (AMD EPYC).", "RPBE single point on a slab in our DFT code, with a search for lower electronic states, 2 runs (64 to 69 atoms): 26 to 33 s each on 16 vCPUs (AMD EPYC).", "searches for saddles and their ends with a learned potential, and not DFT (69 atoms): 16 s on one shared H100.", "rev-vdW-DF2 force constants of an adsorbate by finite differences in our DFT code (69 atoms): 360 s on 16 vCPUs (AMD EPYC)."]}